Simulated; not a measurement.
{"formula": "Ba3Al2N4", "space_group": "Pnna", "property": "infrared spectrum", "method": {"name": "r²SCAN, from the harmonic vibrations at Γ and the Born charges", "program": "dft", "known_error": "In our tests of r²SCAN on 200 measured infrared and Raman lines of 41 crystals, half of the frequencies were within 1.6% and nine in ten within 7%, soft ones worst, but no intensity was compared with a measurement."}, "notes": ["By symmetry, the optical modes are 12Ag + 13B1g + 15B2g + 14B3g, seen in Raman spectra alone; 12B1u + 14B2u + 13B3u, seen in infrared spectra alone; and 12Au, seen in neither.", "Only a few kinds of bond are examined in naming a mode's motion, so it may also stretch others.", "The lines are at their harmonic, transverse frequencies. Stability away from Γ wasn't calculated. Intensities are areas, averaged over directions and for a mole of the formula as it's written. A relative one has the largest as 100, and is null where symmetry forbids the line. Brackets give the direction of the field that is absorbed. Only the main shares of the kinetic energy are given.", "The remaining notes are on the crystal's structure and ground state.", "The gap in r²SCAN is typically 20 to 30% too narrow, by our tests."], "values": {"infrared_active_lines": 39, "strongest_line_cm-1": 530, "its_intensity_km_per_mol": 2256, "total_intensity_km_per_mol": 9811, "highest_polar_longitudinal_frequency_cm-1": 716, "lines": [{"frequency_cm-1": 27, "symmetry": "B2u (∥ b)", "relative_intensity": 2, "raman_active": false, "kinetic_energy": "Ba 77%"}, {"frequency_cm-1": 33, "symmetry": "B2g", "relative_intensity": null, "raman_active": true, "kinetic_energy": "Ba 95%"}, {"frequency_cm-1": 43, "symmetry": "B3u (∥ a)", "relative_intensity": 0, "raman_active": false, "kinetic_energy": "Ba 99%"}, {"frequency_cm-1": 51, "symmetry": "B2u (∥ b)", "relative_intensity": 0, "raman_active": false, "kinetic_energy": "Ba 88%"}, {"frequency_cm-1": 54, "symmetry": "Au", "relative_intensity": null, "raman_active": false, "kinetic_energy": "Ba 93%"}, {"frequency_cm-1": 56, "symmetry": "B3g", "relative_intensity": null, "raman_active": true, "kinetic_energy": "Ba 98%"}, {"frequency_cm-1": 60, "symmetry": "B2g", "relative_intensity": null, "raman_active": true, "kinetic_energy": "Ba 68%, N 18%"}, {"frequency_cm-1": 67, "symmetry": "B3u (∥ a)", "relative_intensity": 1, "raman_active": false, "kinetic_energy": "Ba 97%"}, {"frequency_cm-1": 70, "symmetry": "B2g", "relative_intensity": null, "raman_active": true, "kinetic_energy": "Ba 92%"}, {"frequency_cm-1": 72, "symmetry": "B3g", "relative_intensity": null, "raman_active": true, "kinetic_energy": "Ba 92%"}, {"frequency_cm-1": 75, "symmetry": "Ag", "relative_intensity": null, "raman_active": true, "kinetic_energy": "Ba 94%"}, {"frequency_cm-1": 77, "symmetry": "B1g", "relative_intensity": null, "raman_active": true, "kinetic_energy": "Ba 98%"}, {"frequency_cm-1": 77, "symmetry": "Ag", "relative_intensity": null, "raman_active": true, "kinetic_energy": "Ba 98%"}, {"frequency_cm-1": 77, "symmetry": "B2u (∥ b)", "relative_intensity": 4, "raman_active": false, "kinetic_energy": "Ba 83%"}, {"frequency_cm-1": 85, "symmetry": "B1u (∥ c)", "relative_intensity": 0, "raman_active": false, "kinetic_energy": "Ba 99%"}, {"frequency_cm-1": 91, "symmetry": "B3g", "relative_intensity": null, "raman_active": true, "kinetic_energy": "Ba 77%"}, {"frequency_cm-1": 92, "symmetry": "B1g", "relative_intensity": null, "raman_active": true, "kinetic_energy": "Ba 98%"}, {"frequency_cm-1": 95, "symmetry": "Au", "relative_intensity": null, "raman_active": false, "kinetic_energy": "Ba 99%"}, {"frequency_cm-1": 96, "symmetry": "B2u (∥ b)", "relative_intensity": 11, "raman_active": false, "kinetic_energy": "Ba 46%, N 32%, Al 22%"}, {"frequency_cm-1": 97, "symmetry": "B3u (∥ a)", "relative_intensity": 1, "raman_active": false, "kinetic_energy": "Ba 97%"}, {"frequency_cm-1": 101, "symmetry": "B1u (∥ c)", "relative_intensity": 0, "raman_active": false, "kinetic_energy": "Ba 97%"}, {"frequency_cm-1": 108, "symmetry": "B3g", "relative_intensity": null, "raman_active": true, "kinetic_energy": "Ba 97%"}, {"frequency_cm-1": 111, "symmetry": "B2u (∥ b)", "relative_intensity": 0, "raman_active": false, "kinetic_energy": "Ba 93%"}, {"frequency_cm-1": 112, "symmetry": "B1g", "relative_intensity": null, "raman_active": true, "kinetic_energy": "Ba 99%"}, {"frequency_cm-1": 112, "symmetry": "B2g", "relative_intensity": null, "raman_active": true, "kinetic_energy": "Ba 88%"}, {"frequency_cm-1": 117, "symmetry": "B2g", "relative_intensity": null, "raman_active": true, "kinetic_energy": "Ba 40%, N 31%, Al 29%"}, {"frequency_cm-1": 120, "symmetry": "Ag", "relative_intensity": null, "raman_active": true, "kinetic_energy": "Ba 95%"}, {"frequency_cm-1": 121, "symmetry": "B3u (∥ a)", "relative_intensity": 0, "raman_active": false, "kinetic_energy": "Ba 98%"}, {"frequency_cm-1": 124, "symmetry": "B3g", "relative_intensity": null, "raman_active": true, "kinetic_energy": "Ba 96%"}, {"frequency_cm-1": 127, "symmetry": "Au", "relative_intensity": null, "raman_active": false, "kinetic_energy": "Ba 97%"}, {"frequency_cm-1": 129, "symmetry": "B1g", "relative_intensity": null, "raman_active": true, "kinetic_energy": "Ba 94%"}, {"frequency_cm-1": 131, "symmetry": "B2g", "relative_intensity": null, "raman_active": true, "kinetic_energy": "Ba 92%"}, {"frequency_cm-1": 136, "symmetry": "Ag", "relative_intensity": null, "raman_active": true, "kinetic_energy": "Ba 97%"}, {"frequency_cm-1": 136, "symmetry": "Au", "relative_intensity": null, "raman_active": false, "kinetic_energy": "Ba 93%"}, {"frequency_cm-1": 141, "symmetry": "B1u (∥ c)", "relative_intensity": 0, "raman_active": false, "kinetic_energy": "Ba 98%"}, {"frequency_cm-1": 168, "symmetry": "B2g", "relative_intensity": null, "raman_active": true, "kinetic_energy": "N 80%"}, {"frequency_cm-1": 169, "symmetry": "B2u (∥ b)", "relative_intensity": 0, "raman_active": false, "kinetic_energy": "N 68%, Ba 23%"}, {"frequency_cm-1": 170, "symmetry": "B3u (∥ a)", "relative_intensity": 40, "raman_active": false, "kinetic_energy": "N 47%, Al 28%, Ba 25%"}, {"frequency_cm-1": 170, "symmetry": "B1u (∥ c)", "relative_intensity": 46, "raman_active": false, "kinetic_energy": "N 52%, Al 27%, Ba 21%"}, {"frequency_cm-1": 175, "symmetry": "B3g", "relative_intensity": null, "raman_active": true, "kinetic_energy": "N 44%, Ba 34%, Al 22%"}, {"frequency_cm-1": 185, "symmetry": "Au", "relative_intensity": null, "raman_active": false, "kinetic_energy": "N 68%, Al 22%"}, {"frequency_cm-1": 185, "symmetry": "Ag", "relative_intensity": null, "raman_active": true, "kinetic_energy": "N 66%, Al 25%"}, {"frequency_cm-1": 191, "symmetry": "B2u (∥ b)", "relative_intensity": 6, "raman_active": false, "kinetic_energy": "N 73%, Al 21%"}, {"frequency_cm-1": 200, "symmetry": "B1g", "relative_intensity": null, "raman_active": true, "kinetic_energy": "N 61%, Al 34%"}, {"frequency_cm-1": 219, "symmetry": "B2g", "relative_intensity": null, "raman_active": true, "kinetic_energy": "N 66%, Al 27%"}, {"frequency_cm-1": 234, "symmetry": "B3u (∥ a)", "relative_intensity": 0, "raman_active": false, "kinetic_energy": "N 98%"}, {"frequency_cm-1": 253, "symmetry": "B1g", "relative_intensity": null, "raman_active": true, "kinetic_energy": "N 80%, Al 17%"}, {"frequency_cm-1": 273, "symmetry": "Au", "relative_intensity": null, "raman_active": false, "kinetic_energy": "Al 50%, N 47%"}, {"frequency_cm-1": 275, "symmetry": "Ag", "relative_intensity": null, "raman_active": true, "kinetic_energy": "Al 48%, N 47%"}, {"frequency_cm-1": 277, "symmetry": "B2u (∥ b)", "relative_intensity": 1, "raman_active": false, "kinetic_energy": "Al 49%, N 47%"}, {"frequency_cm-1": 284, "symmetry": "B2g", "relative_intensity": null, "raman_active": true, "kinetic_energy": "N 49%, Al 48%"}, {"frequency_cm-1": 288, "symmetry": "Ag", "relative_intensity": null, "raman_active": true, "kinetic_energy": "N 95%"}, {"frequency_cm-1": 290, "symmetry": "B3g", "relative_intensity": null, "raman_active": true, "kinetic_energy": "N 95%"}, {"frequency_cm-1": 294, "symmetry": "B1u (∥ c)", "relative_intensity": 0, "raman_active": false, "kinetic_energy": "N 86%"}, {"frequency_cm-1": 332, "symmetry": "B3u (∥ a)", "relative_intensity": 2, "raman_active": false, "kinetic_energy": "Al 79%, N 20%"}, {"frequency_cm-1": 333, "symmetry": "B3g", "relative_intensity": null, "raman_active": true, "kinetic_energy": "Al 79%, N 21%"}, {"frequency_cm-1": 334, "symmetry": "B1g", "relative_intensity": null, "raman_active": true, "kinetic_energy": "Al 71%, N 28%"}, {"frequency_cm-1": 339, "symmetry": "B1u (∥ c)", "relative_intensity": 0, "raman_active": false, "kinetic_energy": "Al 66%, N 34%"}, {"frequency_cm-1": 347, "symmetry": "B1u (∥ c)", "relative_intensity": 0, "raman_active": false, "kinetic_energy": "Al 59%, N 41%"}, {"frequency_cm-1": 356, "symmetry": "B1g", "relative_intensity": null, "raman_active": true, "kinetic_energy": "Al 58%, N 42%"}, {"frequency_cm-1": 358, "symmetry": "B3g", "relative_intensity": null, "raman_active": true, "kinetic_energy": "N 56%, Al 43%"}, {"frequency_cm-1": 359, "symmetry": "B3u (∥ a)", "relative_intensity": 1, "raman_active": false, "kinetic_energy": "N 53%, Al 45%"}, {"frequency_cm-1": 372, "symmetry": "B1g", "relative_intensity": null, "raman_active": true, "kinetic_energy": "N 80%, Al 19%"}, {"frequency_cm-1": 377, "symmetry": "Au", "relative_intensity": null, "raman_active": false, "kinetic_energy": "N 97%"}, {"frequency_cm-1": 380, "symmetry": "B3g", "relative_intensity": null, "raman_active": true, "kinetic_energy": "N 80%, Al 19%"}, {"frequency_cm-1": 396, "symmetry": "B3u (∥ a)", "relative_intensity": 1, "raman_active": false, "kinetic_energy": "N 74%, Al 25%"}, {"frequency_cm-1": 399, "symmetry": "B1u (∥ c)", "relative_intensity": 1, "raman_active": false, "kinetic_energy": "N 87%"}, {"frequency_cm-1": 416, "symmetry": "B2g", "relative_intensity": null, "raman_active": true, "kinetic_energy": "Al 57%, N 42%"}, {"frequency_cm-1": 420, "symmetry": "B2u (∥ b)", "relative_intensity": 0, "raman_active": false, "kinetic_energy": "Al 66%, N 33%"}, {"frequency_cm-1": 421, "symmetry": "Au", "relative_intensity": null, "raman_active": false, "kinetic_energy": "Al 62%, N 37%"}, {"frequency_cm-1": 425, "symmetry": "Ag", "relative_intensity": null, "raman_active": true, "kinetic_energy": "Al 63%, N 37%"}, {"frequency_cm-1": 486, "symmetry": "B2g", "relative_intensity": null, "raman_active": true, "kinetic_energy": "N 72%, Al 28%", "motion": "stretches Al–N"}, {"frequency_cm-1": 488, "symmetry": "B2u (∥ b)", "relative_intensity": 12, "raman_active": false, "kinetic_energy": "N 71%, Al 29%", "motion": "stretches Al–N"}, {"frequency_cm-1": 495, "symmetry": "B3g", "relative_intensity": null, "raman_active": true, "kinetic_energy": "N 79%, Al 20%", "motion": "stretches Al–N"}, {"frequency_cm-1": 496, "symmetry": "Au", "relative_intensity": null, "raman_active": false, "kinetic_energy": "N 88%", "motion": "stretches Al–N"}, {"frequency_cm-1": 497, "symmetry": "B3u (∥ a)", "relative_intensity": 7, "raman_active": false, "kinetic_energy": "N 78%, Al 21%", "motion": "stretches Al–N"}, {"frequency_cm-1": 498, "symmetry": "B1u (∥ c)", "relative_intensity": 5, "raman_active": false, "kinetic_energy": "N 83%, Al 17%", "motion": "stretches Al–N"}, {"frequency_cm-1": 501, "symmetry": "Ag", "relative_intensity": null, "raman_active": true, "kinetic_energy": "N 93%", "motion": "stretches Al–N"}, {"frequency_cm-1": 509, "symmetry": "B1g", "relative_intensity": null, "raman_active": true, "kinetic_energy": "N 80%, Al 20%", "motion": "stretches Al–N"}, {"frequency_cm-1": 517, "symmetry": "B2g", "relative_intensity": null, "raman_active": true, "kinetic_energy": "N 62%, Al 38%", "motion": "stretches Al–N"}, {"frequency_cm-1": 530, "symmetry": "B2u (∥ b)", "relative_intensity": 100, "raman_active": false, "kinetic_energy": "N 61%, Al 39%", "motion": "stretches Al–N"}, {"frequency_cm-1": 545, "symmetry": "B2g", "relative_intensity": null, "raman_active": true, "kinetic_energy": "Al 55%, N 45%"}, {"frequency_cm-1": 546, "symmetry": "B2u (∥ b)", "relative_intensity": 2, "raman_active": false, "kinetic_energy": "Al 54%, N 46%"}, {"frequency_cm-1": 553, "symmetry": "Au", "relative_intensity": null, "raman_active": false, "kinetic_energy": "N 69%, Al 31%", "motion": "stretches Al–N"}, {"frequency_cm-1": 560, "symmetry": "B1u (∥ c)", "relative_intensity": 58, "raman_active": false, "kinetic_energy": "N 51%, Al 48%", "motion": "stretches Al–N"}, {"frequency_cm-1": 567, "symmetry": "B3u (∥ a)", "relative_intensity": 74, "raman_active": false, "kinetic_energy": "N 53%, Al 46%", "motion": "stretches Al–N"}, {"frequency_cm-1": 567, "symmetry": "B3g", "relative_intensity": null, "raman_active": true, "kinetic_energy": "N 51%, Al 48%", "motion": "stretches Al–N"}, {"frequency_cm-1": 567, "symmetry": "Ag", "relative_intensity": null, "raman_active": true, "kinetic_energy": "N 59%, Al 41%", "motion": "stretches Al–N"}, {"frequency_cm-1": 571, "symmetry": "Au", "relative_intensity": null, "raman_active": false, "kinetic_energy": "N 85%", "motion": "stretches Al–N"}, {"frequency_cm-1": 581, "symmetry": "Ag", "relative_intensity": null, "raman_active": true, "kinetic_energy": "N 94%", "motion": "stretches Al–N"}, {"frequency_cm-1": 584, "symmetry": "B2g", "relative_intensity": null, "raman_active": true, "kinetic_energy": "N 52%, Al 48%", "motion": "stretches Al–N"}, {"frequency_cm-1": 606, "symmetry": "B1u (∥ c)", "relative_intensity": 16, "raman_active": false, "kinetic_energy": "N 62%, Al 38%", "motion": "stretches Al–N"}, {"frequency_cm-1": 607, "symmetry": "B2u (∥ b)", "relative_intensity": 21, "raman_active": false, "kinetic_energy": "N 60%, Al 40%", "motion": "stretches Al–N"}, {"frequency_cm-1": 616, "symmetry": "B1g", "relative_intensity": null, "raman_active": true, "kinetic_energy": "N 73%, Al 27%", "motion": "stretches Al–N"}, {"frequency_cm-1": 622, "symmetry": "B3u (∥ a)", "relative_intensity": 0, "raman_active": false, "kinetic_energy": "N 99%", "motion": "stretches Al–N"}, {"frequency_cm-1": 622, "symmetry": "B3g", "relative_intensity": null, "raman_active": true, "kinetic_energy": "N 94%", "motion": "stretches Al–N"}, {"frequency_cm-1": 646, "symmetry": "B3g", "relative_intensity": null, "raman_active": true, "kinetic_energy": "N 57%, Al 43%", "motion": "stretches Al–N"}, {"frequency_cm-1": 647, "symmetry": "B1g", "relative_intensity": null, "raman_active": true, "kinetic_energy": "N 79%, Al 20%", "motion": "stretches Al–N"}, {"frequency_cm-1": 656, "symmetry": "B2u (∥ b)", "relative_intensity": 12, "raman_active": false, "kinetic_energy": "N 61%, Al 39%", "motion": "stretches Al–N"}, {"frequency_cm-1": 657, "symmetry": "B2g", "relative_intensity": null, "raman_active": true, "kinetic_energy": "N 62%, Al 38%", "motion": "stretches Al–N"}, {"frequency_cm-1": 658, "symmetry": "Au", "relative_intensity": null, "raman_active": false, "kinetic_energy": "N 99%", "motion": "stretches Al–N"}, {"frequency_cm-1": 658, "symmetry": "Ag", "relative_intensity": null, "raman_active": true, "kinetic_energy": "N 99%", "motion": "stretches Al–N"}, {"frequency_cm-1": 660, "symmetry": "B1u (∥ c)", "relative_intensity": 3, "raman_active": false, "kinetic_energy": "N 89%", "motion": "stretches Al–N"}, {"frequency_cm-1": 685, "symmetry": "B3u (∥ a)", "relative_intensity": 0, "raman_active": false, "kinetic_energy": "N 58%, Al 42%", "motion": "stretches Al–N"}, {"frequency_cm-1": 694, "symmetry": "B1g", "relative_intensity": null, "raman_active": true, "kinetic_energy": "N 70%, Al 30%", "motion": "stretches Al–N"}]}, "structure": {"cell": {"a": 6.208, "b": 10.192, "c": 10.07}, "sites": [["Ba", "4c", 0.25, 0, 0.0925], ["Ba", "8e", 0.1174, 0.156, 0.4144], ["Al", "4c", 0.25, 0, 0.7682], ["Al", "4d", 0.6736, 0.25, 0.25], ["N", "8e", 0.0354, 0.0991, 0.6721], ["N", "8e", 0.1436, 0.6452, 0.633]], "relaxed_in": "r²SCAN", "starting_structure": "a calculated one from the Materials Project"}, "ground_state": {"method": "r²SCAN", "program": "dft", "energy_above_hull_meV_per_atom": 0, "magnetic_order": "none"}, "notes_on_the_results": {"notes": ["The Born charges, as means over directions and each element's atoms, are 2.74 for Ba, 2.13 for Al and −3.12 for N. A line's dipole needn't follow from the mean Born charges, since their principal values run from 1.68 to 2.87 for Al and from −3.67 to −2.53 for N."]}, "run_times": {"this_property": ["r²SCAN DFPT Γ-point phonons, permittivity and Born charges with their ground state (36 atoms, 24 k-points, further k-points of its own for the field's response): 2.8 min on 16 vCPUs (AMD EPYC).", "r²SCAN DFPT Γ-point phonons with their ground state (36 atoms, 90 k-points): 4.6 min on 16 vCPUs (AMD EPYC).", "Together these used 2.0 vCPU-hours."]}}